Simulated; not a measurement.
{"material": "amorphous Si₉₄Zr₆ oxide", "nominal_atomic_percent": {"O": 66.67, "Si": 31.33, "Zr": 2.0}, "how_its_cells_were_made": "The learned potential PET-MAD-S 1.6 cooled 6 melts of about 99 atoms (starting temperature 4200 to 4500 K) at 92 to 99 K/ps, with its pressure corrected to DFT's, to 45% of their starting temperature, and then to 300 K in a few ps. VASP, in r²SCAN+rVV10 without spin, then relaxed each glass's atoms and volume at 0 K. Springs kept the hot anions from pairing. So fast a quench leaves more disorder than a real glass has, and the composition may really crystallise or unmix.", "cell": "Number 1 of 6. One cell's values scatter about the glass's.", "atoms_in_the_cell": {"O": 66, "Si": 31, "Zr": 2}, "structure": {"method": "A learned potential's quench, last relaxed in r²SCAN+rVV10 by our DFT code.", "cubic_cell_side_angstrom": 11.256, "positions_angstrom": {"O": [[8.88, 1.96, 5.19], [2.04, 4.3, 5.36], [4.61, 1.92, 6.61], [11.03, 3.33, 4.51], [4.01, 7.01, 1.22], [8.89, 4.57, 5.45], [2.17, 9.86, 5.38], [2.07, 8.88, 0.29], [8.37, 10.69, 1.81], [3.39, 5.92, 3.64], [6.51, 6.78, 5.23], [4.19, 7.15, 6.67], [10.68, 0.03, 5.95], [4.48, 3.88, 4.83], [3.72, 10.88, 2.14], [7.28, 8.63, 3.37], [0.64, 1.74, 10.42], [8.74, 10.58, 4.28], [11.03, 8.04, 10.42], [8.4, 6.23, 3.23], [11.2, 4.98, 6.59], [2.47, 2.79, 0.55], [1.67, 7.35, 5.79], [9.65, 0.27, 10.92], [4.75, 3.51, 8.92], [6.75, 0.41, 6.4], [7.54, 4.53, 1.16], [6.22, 11.12, 3.1], [9.1, 6.7, 6.93], [10.58, 0.8, 8.38], [10.05, 5.49, 1.34], [2.51, 8.82, 7.77], [9.04, 6.36, 10.38], [0.16, 5.42, 10.1], [9.29, 4.26, 8.05], [4.75, 2.01, 1.96], [8.94, 8.49, 8.83], [4.37, 4.47, 1.04], [6.76, 7.96, 7.44], [4.26, 10.58, 6.91], [2.75, 3.49, 2.93], [7.15, 4.26, 9.47], [10.93, 9.81, 1.1], [8.96, 3.62, 3.0], [0.66, 2.36, 6.71], [5.53, 0.82, 8.72], [9.53, 3.71, 10.83], [5.95, 6.32, 2.8], [6.44, 2.35, 4.7], [4.17, 1.14, 4.25], [8.83, 9.3, 6.44], [5.14, 5.85, 10.17], [2.59, 5.81, 10.75], [8.73, 8.92, 0.05], [3.32, 1.54, 9.78], [10.9, 8.94, 4.94], [1.53, 8.48, 3.27], [0.6, 10.45, 9.99], [7.31, 2.86, 7.12], [4.33, 8.33, 3.3], [5.91, 5.51, 7.58], [1.71, 0.11, 7.41], [2.1, 6.2, 8.21], [8.26, 2.04, 9.43], [1.95, 3.74, 9.31], [5.83, 2.22, 10.88]], "Si": [[0.28, 0.82, 7.08], [3.11, 4.43, 4.18], [5.8, 6.87, 6.69], [10.94, 0.53, 9.93], [2.68, 10.19, 6.89], [4.45, 6.82, 2.82], [4.77, 0.61, 2.84], [8.71, 5.02, 2.16], [9.42, 7.91, 10.24], [9.6, 5.19, 6.76], [7.6, 10.22, 3.18], [3.62, 3.13, 1.61], [8.39, 8.09, 7.39], [9.8, 10.04, 5.39], [2.07, 2.45, 10.29], [4.87, 2.01, 9.6], [9.41, 3.34, 4.51], [5.67, 4.83, 9.02], [8.1, 3.27, 8.45], [4.87, 2.35, 5.08], [1.24, 8.62, 4.84], [5.29, 0.54, 7.17], [1.66, 5.32, 9.53], [10.06, 5.21, 10.97], [0.63, 3.71, 5.83], [7.41, 1.83, 5.88], [7.08, 7.04, 3.71], [0.6, 9.26, 11.09], [9.41, 10.24, 0.68], [4.05, 5.77, 0.13], [2.62, 7.32, 7.13]], "Zr": [[7.7, 2.92, 11.2], [2.94, 9.09, 2.06]]}}, "density": {"method": "The volume that VASP's r²SCAN+rVV10 gave after the learned potential's quench.", "known_error": "It was 4% from the measured density (root mean square) in 45 oxide glasses and dense films.", "g_per_cm3": 2.46}, "thermal_conductivity": {"method": "Calculated by the harmonic theory of Allen and Feldman, in r²SCAN+rVV10 without spin, by our plane-wave PAW DFT code. That relaxed the cell's atoms again at its volume, to 0.003 eV/Å, and found its force constants by perturbation theory, at 500 eV and Γ. They were interpolated to 4×4×4 wavevectors, with the long-ranged forces of the Born charges. A mode's diffusivity sums its couplings to the others by the heat flux, and we gave that sum's delta function a Gaussian's standard deviation of 1.5 meV, which is four spacings of the lower half of the modes. The modes have Bose–Einstein statistics, and the structure is frozen at every temperature. Anharmonicity, the long free paths of sound waves, any electrons' heat and a film's interfaces are left out.", "known_error": "It usually reads low, and it failed its check on films. For about 55 bulk oxide glasses at room temperature, it gave a median 0.8 of the measured value, and 0.65 to 1.1 for eight in ten. About a quarter of those were measured as diffusivities, which we multiplied by our own heat capacities. For 19 oxide and nitride films the median was 0.8 too, but that range was 0.5 to 1.6, and it predicted the changes between one laboratory's films no better than assuming none. In–Zn and In–Ga–Zn oxides read 0.45 to 0.75, and no oxide of Hf or Zr could be checked. Other temperatures are nearly unchecked, and the cold values can be much lower still, as Si₃N₄'s was at 100 K.", "at_300_k_w_per_m_k": 0.862, "along_x_y_and_z_at_300_k_w_per_m_k": [0.894, 0.789, 0.904], "by_temperature_w_per_m_k": {"100 K": 0.432, "150 K": 0.597, "200 K": 0.713, "250 K": 0.797, "300 K": 0.862, "400 K": 0.953, "500 K": 1.01, "600 K": 1.05}}, "dielectric_response": {"method": "Perturbation theory in r²SCAN+rVV10 by our DFT code, on a shifted 2×2×2 mesh, with the ions' part from the harmonic modes at Γ. One soft mode can dominate that part in a cell.", "known_error": "These weren't themselves checked against measurements. In 356 oxide cells both constants were a median 2% above those of a method in VASP, whose static constant erred by about 25% against measured oxides. That one was 1.6 to 1.8 times too high for five of nine films with much La or Zr, and only 0.4 to 0.6 of the four highest measured constants, those of Nb₂O₅, SrTa₂O₆, LaLuO₃ and a bismuth borate.", "electronic_dielectric_constant": 2.3, "static_dielectric_constant": 4.38, "mean_born_charges_e": {"O": -1.65, "Si": 3.24, "Zr": 4.17}}, "run_times": ["r²SCAN+rVV10 relaxation, perturbation theory with a field and Allen–Feldman sums in our DFT code (99 atoms): 386 s on 16 vCPUs (AMD EPYC)."]}